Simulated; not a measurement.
{"series": "The residual resistivity of Pt2Al3 (space group P-3m1) with defects, about 6 for each 100 of all the crystal's sites", "what_changes": "the defect", "about": "These values are gathered from the members' own records, and the series may have further members that aren't given here. A pair of members is compared in the methods that have both. The methods disagree on it if two put it in opposite orders, each by more than any stated margin, and it's otherwise too close to tell if one is within that margin. Signs are counted likewise. A percentage is null where the mean size is within the margin. Agreement between methods doesn't show that they're right.", "quantities": [{"quantity": "the residual resistivity, in µΩ·cm", "methods_and_checks": ["The Kubo–Greenwood formula on plane-wave DFT in VASP, with our own extrapolation from an added scattering rate η to none, in three random supercells of about 200 sites, with their atoms at rest after relaxations by a learned potential and then PBEsol. The cells' scatter leaves a value unsure by several per cent or more, in all the methods alike, so close members' order is unsure. We didn't calculate whether a crystal would hold so much disorder. We compared about 680 of our results with about 3 defects for each 100 sites, in PBEsol, with the dilute limit by another method and program, which they needn't match exactly. In hosts with ample carriers, about 530 defects with no spin gave a median of 0.99 times that limit, with four fifths between 0.78 and 1.22 times, and all between 0.3 and 2.5. Another 70 weak scatterers, whose limit is under 5 µΩ·cm, gave 0.8 to 2.3 times, and 34 that were run with spin 0.2 to 1.9. In semimetals and other hosts with few carriers, 46 gave 0.1 to 3.3 times. That leaves out the cases that we call unresolved and ten whose guests lay in another place, and no larger amount was compared. The functionals share these errors, so their spread is no bound on them. This method narrowly passed its lab check on crystals. r²SCAN (or PBEsol, for three with moments) was off by a factor of 1.32 on average, where our limit for passing is 1.35, against the measured residual resistivities of 21 crystals with 2 to 26% of vacancies or solutes. It gave 0.6 to 1.3 times the measured value, but 3.5 times for one nitride whose perfect crystal is unstable. It put in the right order all ten pairs that differ only in amount, and whose measured values differ by over 20%. None had interstitials or exchanged atoms, and none was of NiAl, TiN, Ru, Mo, Rh or Ir."], "members": [{"member": "Al on sites of Pt", "r²SCAN": 80.1, "PBEsol": 74.5, "LDA": 74.8}, {"member": "Pt on sites of Al", "note": "Spin–orbit coupling, which these values lack, raised the resistivity of a lone defect of their sort by 36% in our other runs.", "r²SCAN": 67.9, "PBEsol": 66.1, "LDA": 65.6}, {"member": "vacancies on sites of Al", "note": "Spin–orbit coupling, which these values lack, raised the resistivity of a lone defect of their sort by 19% in our other runs.", "r²SCAN": 49.2, "PBEsol": 45.4, "LDA": 44.8}, {"member": "vacancies on sites of Pt", "note": "In r²SCAN, PBEsol and LDA the cells differ so much that the value is over 15% unsure. Spin–orbit coupling, which these values lack, raised the resistivity of a lone defect of their sort by 22% in our other runs.", "r²SCAN": 58.3, "PBEsol": 57.1, "LDA": 57.6}], "agreement": {"margin": 2.0, "all methods": {"on_each_member's_sign": {"agree": 4, "disagree": 0}, "on_each_pair's_order": {"agree": 6, "disagree": 0}}, "PBEsol against r²SCAN": {"on_each_member's_sign": {"agree": 4, "disagree": 0}, "on_each_pair's_order": {"agree": 6, "disagree": 0}, "mean_difference": -3.1, "mean_absolute_difference_as_percent_of_the_mean_size": 4.9, "mean_absolute_difference_in_changes_between_members_as_percent_of_their_mean_size": 14.9}, "LDA against r²SCAN": {"on_each_member's_sign": {"agree": 4, "disagree": 0}, "on_each_pair's_order": {"agree": 6, "disagree": 0}, "mean_difference": -3.18, "mean_absolute_difference_as_percent_of_the_mean_size": 5.0, "mean_absolute_difference_in_changes_between_members_as_percent_of_their_mean_size": 15.5}}}]}